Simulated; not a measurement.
{"formula": "Sc2Te3", "space_group": "P-31c", "property": "orbital make-up of the electronic states", "method": {"name": "r²SCAN+rVV10, with Löwdin's projections of the states", "program": "our DFT code", "known_error": "In our tests on 61 crystals, our DFT code and VASP agreed within 0.05 eV on a centre and 1 point on a share nine times in ten, but another choice of orbitals often changes a share by 10 to 60% of itself, and typically moves a centre by 0.1 eV, or by 0.3 for an early metal's d and 0.7 for a metal's p."}, "notes": ["Our DFT code projects the states on free atoms' orbitals, made orthogonal by Löwdin's method, and our own script averages over energy, so counts and shares are approximate.", "A shell's centre is the mean energy of the middle 80% of its filled states, over all its element's atoms, and its marks are the means around their 10% and 90% points. Its count includes its share of the bonds, so a formally empty shell has one too.", "Energies are from the valence-band top, and states are counted down to −17 eV. A shell may have gaps between its marks, so its centre is a mean and needn't be a level. Weight in a distant band can pull a mark far out, and the centre too.", "The shares of the highest filled and the lowest empty state are means over any states that are degenerate with them. Those within 0.3 eV can differ, since a flatter band nearby can outweigh that state.", "The rest of the states lies in shells that aren't named, such as most elements' outer s, or in no orbital, as between the atoms. Most metals' empty p shells aren't projected on, so their neighbours' counts and shares take in part of that weight.", "The d shell of Sc is wide enough to take in part of the neighbours' states, so its weight in the filled states can be too high.", "These states are calculated without spin–orbit coupling, which would split Te 5p, and could mix or swap the make-up of the band edges.", "The remaining notes are on the crystal's structure and ground state.", "The ground state's band edges weren't searched for again with spin–orbit coupling, so its gap with that may be too wide. The ground state's two gaps alone don't show whether spin–orbit coupling has inverted the bands.", "With spin–orbit coupling a gap in r²SCAN+rVV10 is usually too narrow, unless the bands are inverted, so it needn't be nearer the real one than the gap without."], "caution": "The crystal's structure or ground state is in some doubt; see the notes after the results.", "values": {"filled_shells": {"Sc 3d": {"electrons_per_atom": 1.7, "centre_eV": -2.52, "lower_mark_eV": null, "upper_mark_eV": -1.3}, "Te 5s": {"electrons_per_atom": 1.8, "centre_eV": -10.99, "lower_mark_eV": -11.6, "upper_mark_eV": -9.9}, "Te 5p": {"electrons_per_atom": 4.6, "centre_eV": -2.58, "lower_mark_eV": -4.1, "upper_mark_eV": -1.2}}, "shares_within_0.3_eV_of_the_valence_band_top_percent": {"Te 5p": 90, "Sc 3d": 8, "the rest": 2}, "shares_within_0.3_eV_of_the_conduction_band_bottom_percent": {"Sc 3d": 87, "Te 5p": 9, "the rest": 5}, "shares_of_the_highest_filled_state_percent": {"Te 5p": 98, "the rest": 2}, "shares_of_the_lowest_empty_state_percent": {"Sc 3d": 89, "Te 5p": 6, "the rest": 5}}, "structure": {"cell": {"a": 7.139, "c": 13.571}, "sites": [["Sc", "2b", 0, 0, 0], ["Sc", "2c", "1/3", "2/3", 0.25], ["Sc", "4f", "1/3", "2/3", 0.5077], ["Te", "12i", 0.0058, 0.3346, 0.1251]], "relaxed_in": "r²SCAN+rVV10", "starting_structure": "a calculated one from the Open Quantum Materials Database"}, "ground_state": {"method": "r²SCAN+rVV10", "program": "our DFT code", "energy_above_hull_meV_per_atom": 0, "magnetic_order": "none"}, "notes_on_the_results": {"notes": ["Part of Sc 3d lies far down, among the s bands, which pull its lower mark down to −7.1 eV, so that isn't given as a value.", "The remaining notes are on the crystal's structure and ground state.", "In r²SCAN+rVV10, a gap as narrow as this crystal's is often half the real one, or less."]}, "run_times": {"this_property": ["Our DFT code, r²SCAN+rVV10 single point with density of states (20 atoms, 75 k-points, 324-point k-mesh for the density of states): 50 s on 16 vCPUs (AMD EPYC)."]}}